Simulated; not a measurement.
{"formula": "La5RuIn2", "space_group": "Pbam", "property": "orbital make-up of the electronic states", "method": {"name": "r²SCAN, with Löwdin's projections of the states", "program": "our DFT code", "known_error": "In our tests on 61 crystals, our DFT code and VASP agreed within 0.05 eV on a centre and 1 point on a share nine times in ten, but another choice of orbitals often changes a share by 10 to 60% of itself, and typically moves a centre by 0.1 eV, or by 0.3 for an early metal's d and 0.7 for a metal's p."}, "notes": ["Our DFT code projects the states on free atoms' orbitals, made orthogonal by Löwdin's method, and our own script averages over energy, so counts and shares are approximate.", "A shell's centre is the mean energy of the middle 80% of its filled states, over all its element's atoms, and its marks are the means around their 10% and 90% points. Its count includes its share of the bonds, so a formally empty shell has one too.", "Energies are from the Fermi level, and states are counted down to −12 eV, or −17 for La 5d, In 5s and In 5p. A shell may have gaps between its marks, so its centre is a mean and needn't be a level. Weight in a distant band can pull a mark far out, and the centre too.", "Densities of states are of both spins, and are converged to about 5%, except beside narrow peaks and in dips. Those at the Fermi level are averaged over about 0.1 eV, so beside a steep edge they take in its tail.", "The rest of the states lies in shells that aren't named, such as most elements' outer s, or in no orbital, as between the atoms. Most metals' empty p shells aren't projected on, so their neighbours' counts and shares take in part of that weight.", "The d shell of La is wide enough to take in part of the neighbours' states, so its weight in the filled states and at the Fermi level can be too high.", "The f shell of La is empty in the free atom, so its count is mixed in from other states, and its weight in the filled states and at the Fermi level depends much on the projection.", "These states are calculated without spin–orbit coupling, which would split In 5p."], "structure": {"cell": {"a": 8.254, "b": 12.639, "c": 4.919}, "sites": [["La", "2a", 0, 0, 0], ["La", "4g", 0.1324, 0.3044, 0], ["La", "4h", 0.185, 0.5698, 0.5], ["Ru", "2c", 0, 0.5, 0], ["In", "4h", 0.0764, 0.8315, 0.5]], "relaxed_in": "r²SCAN", "starting_structure": "a calculated one from the Alexandria database"}, "values": {"filled_shells": {"La 5d": {"electrons_per_atom": 2.1, "centre_eV": -1.37, "lower_mark_eV": -3.7, "upper_mark_eV": -0.2}, "La 4f": {"electrons_per_atom": 0.1, "centre_eV": -1.23, "lower_mark_eV": -2.7, "upper_mark_eV": -0.2}, "Ru 4d": {"electrons_per_atom": 7.4, "centre_eV": -2.06, "lower_mark_eV": -2.5, "upper_mark_eV": -1.3}, "In 5s": {"electrons_per_atom": 1.2, "centre_eV": -5.14, "lower_mark_eV": -5.6, "upper_mark_eV": -4.1}, "In 5p": {"electrons_per_atom": 2.2, "centre_eV": -1.0, "lower_mark_eV": -2.1, "upper_mark_eV": -0.2}}, "states_at_the_fermi_level_per_eV_per_atom": 0.91, "mean_states_per_eV_per_atom_in_ranges_from_the_fermi_level": {"−1.5 to 0 eV": 0.95, "−0.3 to 0 eV": 1.0, "0 to 0.3 eV": 0.95, "0 to 1.5 eV": 1.11}, "shares_at_the_fermi_level_percent": {"La 5d": 63, "In 5p": 18, "La 4f": 6, "Ru 4d": 4, "the rest": 10}, "states_at_the_fermi_level_per_eV_per_atom_of_its_element": {"La 5d": 0.91, "La 4f": 0.082, "Ru 4d": 0.29, "In 5s": 0.011, "In 5p": 0.65}}, "ground_state": {"method": "r²SCAN", "program": "our DFT code", "energy_above_hull_meV_per_atom": 22, "magnetic_order": "none"}, "notes_on_the_results": {"notes": ["Within 1.5 eV of the Fermi level the density of states, per eV and atom and averaged over about 0.1 eV, is highest (1.44) at +1.45 eV. Within 1.5 eV of the Fermi level it is lowest (0.60) at −1.15 eV."]}, "run_times": {"this_property": ["Our DFT code, r²SCAN single point with density of states (16 atoms, 105 k-points, 672-point k-mesh for the density of states): 97 s on 16 vCPUs (AMD EPYC)."]}}